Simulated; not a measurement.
{"formula": "PrVO3", "space_group": "P2_1/c", "property": "electric field gradients and quadrupole couplings", "method": {"name": "r²SCAN+U (U = 1 eV on V)", "program": "our DFT code", "known_error": "In our tests on 74 crystals, none a known magnet or with a U, 83 quadrupole couplings lay typically 10% from the measured ones, but small ones can be far off, and in four salts with nearly degenerate d orbitals Fe's Mössbauer splittings were mostly 1.6 to 3 times too large."}, "notes": ["The gradients are for atoms at rest. Vzz is the tensor's principal value of largest size. A coupling is the size of eQVzz/h, for the isotope's tabulated quadrupole moment Q (Stone, IAEA, INDC(NDS)-0833, 2021). A site's number counts its element's sites in the structure's order.", "The gradients are those of the magnetic state, whose order, uneven filling of the orbitals or slight distortion can give a site a gradient or an asymmetry that the structure's symmetry forbids. Where it makes a site's atoms differ, the largest is given. An NQR line leaves out the hyperfine field of that order, which would split it.", "Any hyperfine field from the 4f moments of Pr is left out.", "The remaining notes are on the crystal's structure and ground state.", "Pr is calculated as trivalent, with its 4f electrons held in the core, so their moment and levels are left out. Its PAW file is pslibrary's, regenerated with an added f projector that was set by agreement with VASP.", "Pr's filled 4f level can really lie above the anions' bands, and narrow the gap greatly.", "In our tests on oxides, the gap in r²SCAN with a U missed measured ones by 0.5 eV on average, and was about as often too wide as too narrow.", "r²SCAN+U can choose the wrong magnetic order, or give one to a crystal that really has none.", "With a U, an order of the d orbitals can distort a crystal far more than it really does."], "caution": "The crystal's structure or ground state is in some doubt; see the notes after the results.", "structure": {"cell": {"a": 5.49, "b": 5.575, "c": 9.539, "beta": 124.44}, "sites": [["Pr", "4e", 0.238, 0.0445, 0.7487], ["V", "2a", 0, 0, 0], ["V", "2d", 0.5, 0, 0.5], ["O", "4e", 0.1603, 0.2155, 0.455], ["O", "4e", 0.2483, 0.7122, 0.4587], ["O", "4e", 0.336, 0.0194, 0.2543]], "relaxed_in": "r²SCAN+U (U = 1 eV on V)", "starting_structure": "a calculated one from the Materials Project"}, "values": {"sites": {"Pr": {"Vzz_1e21_V_per_m2": null}, "V1": {"Vzz_1e21_V_per_m2": -7.44, "asymmetry": 0.43, "Vzz_axis": "at 80° to its shortest bond (to O)", "isotope": "51V", "quadrupole_coupling_size_MHz": 9.35, "highest_NQR_line_MHz": 1.97}, "V2": {"Vzz_1e21_V_per_m2": -8.42, "asymmetry": 0.33, "Vzz_axis": "towards a neighbouring O", "isotope": "51V", "quadrupole_coupling_size_MHz": 10.6, "highest_NQR_line_MHz": 2.24}, "O1": {"Vzz_1e21_V_per_m2": -2.43, "asymmetry": 0.78, "isotope": "17O", "quadrupole_coupling_size_MHz": 1.51, "highest_NQR_line_MHz": 0.413}, "O2": {"Vzz_1e21_V_per_m2": 2.16, "asymmetry": 0.75, "isotope": "17O", "quadrupole_coupling_size_MHz": 1.34, "highest_NQR_line_MHz": 0.369}, "O3": {"Vzz_1e21_V_per_m2": 2.45, "asymmetry": 0.73, "isotope": "17O", "quadrupole_coupling_size_MHz": 1.51, "highest_NQR_line_MHz": 0.419}}}, "ground_state": {"method": "r²SCAN+U", "program": "our DFT code", "energy_above_hull_meV_per_atom": 0, "magnetic_order_without_4f_moments": "antiferromagnetic"}, "notes_on_the_results": {"notes": ["In 10²¹ V/m², Vzz comes out as −10.7 (asymmetry 0.30) at Pr. That isn't given as a value, since the 4f electrons are frozen as a round shell, which leaves out their own gradient.", "By Löwdin's projections, V1's d orbitals hold 3.31 electrons, and dxy + dx²−y² − (dxz + dyz)/2 − dz² is −0.64, with z along the axis of Vzz; V2's d orbitals hold 3.32 electrons, and dxy + dx²−y² − (dxz + dyz)/2 − dz² is −0.68, with z along the axis of Vzz. These counts move charge from anions to cations, so they compare only between sites with like neighbours, and to about 0.03 electron. A positive imbalance makes Vzz more positive, but uneven p orbitals, which aren't counted, often outweigh it.", "The remaining notes are on the crystal's structure and ground state.", "The crystal's relaxation began in space group Pnma with 20 atoms in the primitive cell, and didn't keep that symmetry.", "The electrons with a U may settle in several states, and this is the lowest that a search found in this cell."]}, "run_times": {"this_property": ["Our DFT code, r²SCAN+U single point with electric field gradients (40 atoms, 75 k-points, spin-polarised): 89 s on 16 vCPUs (AMD EPYC).", "Our DFT code, r²SCAN+U single point (40 atoms, 75 k-points, spin-polarised): 95 s on 16 vCPUs (AMD EPYC).", "Together these used 49 vCPU-minutes."]}}